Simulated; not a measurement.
{"formula": "YF3", "space_group": "Pnma", "property": "point defect", "of": {"defect": "F vacancy", "site": ["F", "8d", 0.1653, 0.5632, 0.8798]}, "method": {"name": "r²SCAN supercell at one k-point, searched from several starting structures in PBEsol, corrected for its size, and set against HSE06's band edges, with the energies of the states that are stable or nearly so from a larger supercell of 192 atoms", "program": "VASP 6.6.1, with our DFT code for the band edges and the permittivity, and pydefect 0.10.1 for the correction", "known_error": "Seven anion vacancies' levels were 0.6 eV from measured ones on average; formation energies were 0.5 eV off for Schottky and Frenkel pairs, nearly all in halides, and a like calculation of neutral oxygen vacancies was 0.8 eV off; those tests had no larger supercell."}, "notes": ["A charge more negative than −1 would be unusual for this defect, and isn't counted. Its last electrons may be trapped on the host's atoms beside it. Whether a charge more negative than −1 is stable isn't known, since that turns on an energy that this method can't give.", "The remaining notes are on the crystal's structure and ground state.", "The gap of a halide in r²SCAN is typically 25 to 35% too narrow, by our tests."], "caution": "Some of these results are doubtful; see the notes after them.", "values": {"host_band_gap_eV": 10.26, "stable_charges": [1, 0, -1], "further_charges_may_be_stable": true, "transition_levels": [{"charges": "+1/0", "above_valence_band_eV": 7.29, "below_conduction_band_eV": 2.97}, {"charges": "0/-1", "above_valence_band_eV": 8.28, "below_conduction_band_eV": 1.97}], "formation_energy_with_fermi_level_at_valence_band_top_eV": {"+1": -6.46, "0": 0.83, "-1": 9.11}, "formation_energy_with_fermi_level_in_mid_gap_eV": -1.33, "growth_for_these_energies": {"favours_the_defect": "most", "chemical_potentials_from_elements_at_0_K_eV": {"F": -5.98}, "in_equilibrium_with": ["elemental Y"]}, "opposite_growth": {"chemical_potentials_from_elements_at_0_K_eV": {"F": -1.09}, "in_equilibrium_with": ["F₂ gas at 1000 K and 1 bar"], "adds_to_formation_energy_eV": 4.89}, "unpaired_electrons": {"+1": 0, "0": 1, "-1": 0}, "capture_of_a_carrier": {"charge_before": 0, "captures": "hole", "zero_phonon_line_eV": 7.29, "relaxation_energy_eV": 1.8, "mean_phonon_energy_meV": 42, "huang_rhys_factor": 42.5, "classical_barrier_to_nonradiative_capture_eV": 4.19, "emission_peak_if_radiative_eV": 5.49, "emission_width_at_300_K_eV": 0.79}}, "structure": {"cell": {"a": 6.378, "b": 6.862, "c": 4.375}, "sites": [["Y", "4c", 0.1311, 0.25, 0.0621], ["F", "4c", 0.4775, 0.25, 0.912], ["F", "8d", 0.1653, 0.5632, 0.8798]], "relaxed_in": "r²SCAN", "starting_structure": "a measured one from the Crystallography Open Database"}, "ground_state": {"method": "r²SCAN", "program": "our DFT code", "energy_above_hull_meV_per_atom": 0, "magnetic_order": "none"}, "notes_on_the_results": {"notes": ["Charges from +1 to −3 were calculated, in a supercell of 96 atoms whose images lie 10.3 Å apart. There, at one mean-value k-point, away from Γ, VASP relaxed 24 defect structures with PBEsol, and then, with r²SCAN, the best at each charge that the defect held. A relaxation stops, often at its first step in the second functional, once it is predicted to gain under 4 meV more in the first or 8 meV in the second, and that gain is counted. One that runs out of steps may have up to 50 meV left. The size correction (after Kumagai and Oba) uses a static permittivity of 9.2 to 14.1 by axis. Each of two sites of F had its own search through the charges. The numbers here are for the site F2, on which the defect costs least in r²SCAN, to within 0.1 eV, in mid-gap.", "Aligned by the mean electrostatic potential, HSE06's valence-band top lies 1.10 eV below r²SCAN's, and its conduction-band bottom 0.48 eV above r²SCAN's, whose gap is 8.68 eV with the supercell's settings. Unless it is said below, a deep level stays put while those edges move, so its depth changes by that edge's shift.", "With r²SCAN, VASP also relaxed the states that are stable or nearly so in a larger supercell, of 192 atoms whose images lie 13.7 Å apart, and corrected them likewise. That changed their energies by −0.02 eV at +1, 0.00 eV at 0, 0.00 eV at −1, −0.02 eV at −2 and −0.08 eV at −3. The results include those changes, while the structures, the relaxation that follows a capture and any other state's energy are the first cell's. Counting from the valence-band top, the first cell alone gave (+1/0) at 7.27 eV; (0/−1) at 8.29 eV; (−1/−2) at 9.68 eV; (−2/−3) at 10.03 eV. Not all of that is settled.", "At a charge of +1, its 3 nearest Y (at first 2.30 Å away) move about 0.15 Å outwards, and its 7 nearest F (at first 2.51 to 2.77 Å away) move by up to 0.3 Å inwards. At a charge of 0, with one unpaired electron and 84% of the atoms' spin on three Y, its 3 nearest Y (at first 2.30 Å away) move by under 0.05 Å on average, and its 7 nearest F (at first 2.51 to 2.77 Å away) move about 0.05 Å inwards. At a charge of −1, its 3 nearest Y (at first 2.30 Å away) move about 0.15 Å inwards, and its 7 nearest F (at first 2.51 to 2.77 Å away) move about 0.05 Å outwards. At a charge of −2, with one unpaired electron and 72% of the atoms' spin on two Y, its 3 nearest Y (at first 2.30 Å away) move about 0.2 Å inwards, and its 7 nearest F (at first 2.51 to 2.77 Å away) move about 0.1 Å outwards. At a charge of −3, with two unpaired electrons and 88% of the atoms' spin on four Y, its 3 nearest Y (at first 2.30 Å away) move by up to 0.5 Å inwards, and its 7 nearest F (at first 2.51 to 2.77 Å away) move about 0.15 Å outwards.", "At a charge of 0 the defect can capture a hole from the valence-band top, which frees 7.29 eV. The atoms then move, by 3.6 amu^½ Å in mass-weighted distance, and give 1.80 eV to phonons, so the emission peaks at 5.49 eV. Of that relaxation, 0.56 eV is the correction for the cell's size, mostly for the ions' polarisation beyond it. The motion and its forces are only those within the cell. By the forces that set off that motion, the phonons' mean energy is 42 meV, and so the Huang–Rhys factor is 42. That makes the band 0.65 eV wide at half its height in the cold, and 0.79 eV at 300 K. The two states' parabolas cross 4.2 eV up, which is the classical barrier to capture without light. Any error in HSE06's gap passes into these energies. Stiff modes rule the phonons' mean energy, so the Huang–Rhys factor is a lower bound. The hole is taken from its band's edge, though by this method it first traps itself in this crystal, by 1.57 eV, which would lower the zero-phonon line by as much. In our tests in GaN, this method's emission peaks were 0.15 to 0.9 eV too low.", "The levels on the other site are only for information, and are from r²SCAN's energies in the first supercell, counted from HSE06's valence-band top. On F1 it costs 0.11 eV more in mid-gap, and has (+1/0) at 7.25 eV; (0/−1) at 8.31 eV; (−1/−2) at 9.69 eV; (−2/−3) at 10.06 eV.", "These numbers aren't settled, and are only for information. With the Fermi level at the valence-band top, the formation energy came out at 18.78 eV at a charge of −2 and 28.74 eV at −3. Counted from the valence-band top, the runs put the level (−1/−2) at 9.66 eV and the level (−2/−3) at 9.97 eV.", "F₂ is taken as no richer than at 1000 K and 1 bar, and all else is at 0 K. With the Fermi level less than 6.46 eV above the valence-band top, or less than 1.14 eV below the conduction-band bottom, its energy is below zero, so it would form until it had pushed the Fermi level back.", "Each charge's spin was chosen in PBEsol, at a k-point that splits degenerate levels, so a higher one may be the true one. An element's sites are numbered in the order in which the structure lists them. HSE06 often makes so wide a gap too narrow, by a few tenths of an eV or, in the widest, by over 2 eV, so levels may lie further from one edge or both than is given, and one just inside the true gap may be missed. The edges' error also passes into the formation energies of charged states, and of those with a shallow or localised carrier."]}, "run_times": {"this_property": ["Our DFT code, r²SCAN single point (16 atoms, 48 k-points): 14 s on 4 vCPUs (Intel Xeon).", "Our DFT code, HSE06 single point with band energies (16 atoms, 45 k-points, bands at 8 k-points): 62 s on 16 vCPUs (AMD EPYC).", "Our DFT code, r²SCAN single point with band energies (16 atoms, 108 k-points, bands at 4 k-points): 7 s on 4 vCPUs (AMD EPYC).", "Our DFT code, r²SCAN DFPT Γ-point phonons, permittivity and Born charges with their ground state (16 atoms, 48 k-points, further k-points of its own for the field's response): 24 s on 16 vCPUs (AMD EPYC).", "pydefect, finite-size charge corrections, 32 runs: 2 to 3 s each on 4 vCPUs, summing to 74 s.", "Its runs, timed or not, include those on the perfect crystal, and any on an element, but not those behind its hull of competing phases."]}}